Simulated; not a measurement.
{"material": "P-3m1 Mg(OH)₂(0001) on Fm-3m Rh(111)", "what": "A dielectric film's permittivity, and the inverse capacitance of its ideal interface, calculated in r²SCAN+rVV10", "check_against_measurements": "The interface capacitance from this method failed its check against measurements, so it is only an ideal, abrupt interface's and shouldn't be taken for a real device's. On six measured capacitors it did worse than guessing, being about 60 m²/F too low for two of amorphous Al₂O₃, for which sapphire stood in, and from 7 too low to 9 too high for the others. The permittivities were far better than guessing, but also missed the bars that were set beforehand: the static one through a few crystals with soft modes, and the electronic one narrowly.", "cell": {"method": "Both lattices are from r²SCAN+rVV10 in VASP, and the electrode is strained to fit the film. This is the pair's smallest fit, whose faces needn't be those that would grow. The learned potential PET-MAD, with D3's dispersion, relaxed 32 placings and chose the endings and how the two lie. r²SCAN+rVV10 in our DFT code then relaxed the stack to 0.01 eV/Å, within any symmetry that it nearly had, and with the electrode's last 3 Å held where that potential left it. The DFT runs have no spin. It wasn't searched for unstable modes, and nothing tests whether the two would react.", "film": {"bulk_lattice_lengths_A": [3.12, 3.12, 4.574], "atoms": 75, "thickness_between_outer_atoms_A": 22.5, "plane_at_the_interface_before_relaxing": "3 H"}, "electrode": {"bulk_lattice_lengths_A": [3.795, 3.795, 3.795], "atoms": 20, "thickness_between_outer_atoms_A": 8.6, "plane_at_the_interface_before_relaxing": "4 Rh", "strain_in_the_plane": "+0.7% and +0.7%"}, "shortest_distance_across": "2.26 Å, from the electrode's Rh to the film's H"}, "definitions": "The permittivity is along the film's normal. For a film of thickness t, 1/C per area is t/(ε ε₀) plus this one interface's inverse capacitance, and a capacitor's other interface adds its own. t counts from where the film would begin if all its atoms had the density of its middle, and each Å by which that plane is moved into the film adds 11.29/ε m²/F. A negative value only means that the film acts thinner than t. The added oxide thickness is the same quantity in Å of SiO₂. The electrode's imperfect screening is included. A small part of that, the Fermi level's rise within its bands, was worked out from its levels outside the program. Here t counts from 1.89 Å above the electrode's highest atom. Our DFT code's own output counts t from the input's dielectric_boundary, midway between the two sides, and lacks that small part, so it prints another value.", "with_relaxed_ions": {"method": "r²SCAN+rVV10, on 6×6 k-points with 0.15 eV of Gaussian smearing. A charged sheet over the film draws in 3×10¹² electrons per cm², and the values come from a straight line through the potential's change in the film. The ions relax in its field, at 0 K, with the film free along its normal and in shear but clamped in its plane. Constant forces cancel those that the first relaxation left.", "program": "Our DFT code (PAW, 500 eV)", "known_error": "The permittivity was a median of 4% from measurements at room temperature, on 39 crystals, but four of the five measured above 30 came out 18 to 110% too high. The inverse capacitance failed its check, and in trials on about 40 stacks a thicker film, a tighter relaxation or an electrode's finer k-mesh moved it by up to 0.8 m²/F, but for one that then fell into another structure.", "errors_from_the_lines_bend_and_any_leak_alone": {"permittivity": 0.004, "inverse_capacitance_m2_per_F": 0.03}, "static_permittivity": 4.05, "inverse_interface_capacitance_m2_per_F": -0.3, "added_oxide_thickness_A": -0.1}, "with_frozen_ions": {"method": "r²SCAN+rVV10, on 6×6 k-points with 0.15 eV of Gaussian smearing. A charged sheet over the film draws in 3×10¹² electrons per cm², and the values come from a straight line through the potential's change in the film. The ions are frozen.", "program": "Our DFT code (PAW, 500 eV)", "known_error": "The permittivity was 5% too high on average, against 36 measured crystals. This inverse capacitance wasn't compared with measurements. A k-mesh twice as fine moved it by up to 0.3 m²/F on ten electrodes. VASP repeated it within 0.5 on five of the six stacks that had a value in both codes.", "errors_from_the_lines_bend_and_any_leak_alone": {"permittivity": 0.001, "inverse_capacitance_m2_per_F": 0.02}, "electronic_permittivity": 2.55, "inverse_interface_capacitance_m2_per_F": 0.0, "added_oxide_thickness_A": 0.0}, "bulk_crystal": {"method": "The dielectric response of the film's bulk crystal in r²SCAN+rVV10, along the film's normal, at 0 K and in a fixed cell", "program": "our DFT code", "known_error": "Against measurements, the electronic value was 5% too high on average (41 crystals). The static one was a median of 5% off (43), but up to 60% too high where a mode is soft, and over three times too high in rutile.", "pressure_at_this_lattice_GPa": 1.1, "static_permittivity": 4.1, "electronic_permittivity": 2.56}, "structure": {"about": "As relaxed above. The first 75 atoms are the film's.", "cell_in_the_plane_A": [[0.0, 5.404], [-4.68, -2.702]], "symbols": "H O Mg O H H O Mg O H H O Mg O H H O Mg O H H O Mg O H H O Mg O H H O Mg O H H O Mg O H H O Mg O H H O Mg O H H O Mg O H H O Mg O H H O Mg O H H O Mg O H H O Mg O H Rh Rh Rh Rh Rh Rh Rh Rh Rh Rh Rh Rh Rh Rh Rh Rh Rh Rh Rh Rh", "positions_A": "-1.55 0.89 39.30; -1.55 0.89 38.35; -3.11 -0.01 37.31; -3.11 1.79 36.27; -3.11 1.79 35.31; -1.55 0.89 34.69; -1.55 0.89 33.73; -3.11 -0.01 32.69; -3.11 1.79 31.65; -3.11 1.79 30.69; -1.55 0.89 30.07; -1.55 0.89 29.10; -3.11 -0.01 28.06; -3.11 1.79 27.02; -3.11 1.79 26.06; -1.55 0.89 25.44; -1.55 0.89 24.48; -3.11 -0.01 23.44; -3.11 1.79 22.40; -3.11 1.79 21.44; -1.55 0.89 20.82; -1.55 0.89 19.86; -3.12 -0.01 18.82; -3.11 1.79 17.78; -3.11 1.79 16.82; -3.11 3.59 39.30; -3.11 3.59 38.35; -4.67 2.69 37.31; -4.67 -0.91 36.27; -4.67 -0.91 35.31; -3.11 -1.81 34.69; -3.11 -1.81 33.73; 0.01 -0.01 32.69; 0.01 1.79 31.65; 0.01 1.79 30.69; -3.11 -1.81 30.07; -3.11 -1.81 29.10; 0.01 -0.01 28.06; 0.01 1.79 27.02; 0.01 1.79 26.06; -3.11 -1.81 25.44; -3.11 -1.81 24.48; 0.01 -0.01 23.44; 0.01 1.79 22.40; -4.67 -0.91 21.44; -3.12 3.59 20.82; -3.12 3.59 19.86; -4.67 2.69 18.82; -4.67 -0.91 17.78; 0.01 1.79 16.82; -4.67 0.89 39.30; -4.67 0.89 38.35; -1.55 2.69 37.31; -1.55 4.49 36.27; -1.55 4.49 35.31; -4.67 0.89 34.69; -4.67 0.89 33.73; -1.55 2.69 32.69; -1.55 4.49 31.65; -1.55 4.49 30.69; -4.67 0.89 30.07; -4.67 0.89 29.10; -1.55 2.69 28.06; -1.55 4.49 27.02; -1.55 4.49 26.06; -4.67 0.89 25.44; -4.67 0.89 24.48; -1.55 2.69 23.44; -1.55 4.49 22.40; -1.55 -0.91 21.44; -4.67 0.88 20.82; -4.67 0.89 19.86; -1.55 2.69 18.82; -1.55 4.49 17.82; -1.55 -0.91 16.85; -0.77 3.14 6.00; -1.55 1.79 8.13; -4.67 -0.91 10.30; -0.77 3.14 12.47; -1.55 1.79 14.62; -0.77 0.44 6.00; -1.55 4.49 8.13; -4.67 1.79 10.30; -0.77 0.44 12.47; -1.55 4.49 14.59; -3.11 1.79 6.00; -3.89 0.44 8.13; -2.33 0.44 10.30; -3.11 1.79 12.48; -3.89 0.44 14.62; -3.11 -0.91 6.00; -3.89 3.14 8.13; -2.33 3.14 10.30; -3.12 -0.91 12.47; -3.89 3.14 14.62"}, "run_times": ["structure search with the learned potential PET-MAD and D3 (95 atoms): 315 s on 16 vCPUs (AMD EPYC).", "r²SCAN+rVV10 relaxation of the stack in our DFT code (95 atoms): 127 s on 16 vCPUs (AMD EPYC).", "r²SCAN+rVV10 gating of the stack with frozen ions in our DFT code (95 atoms): 216 s on 16 vCPUs (AMD EPYC).", "r²SCAN+rVV10 gating of the stack with relaxed ions in our DFT code (95 atoms): 488 s on 16 vCPUs (AMD EPYC).", "r²SCAN+rVV10 dielectric response of the bulk crystal in our DFT code (5 atoms): 28 s on 16 vCPUs (AMD EPYC)."]}